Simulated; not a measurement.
{"material": "amorphous SiO₂/largely crystalline HfO₂ with an oxide layer of 75% Tb and 25% Mg", "family": "dipole layers between amorphous silica and largely crystalline hafnia", "design": {"dopant": "Tb", "codopant": "Mg", "share": 25}, "added_cations_1e14_per_cm2": {"Mg": 1.81, "Tb": 5.44}, "method": "Learned potentials made this structure. NEP89 quenched the two films, and PET-MAD relaxed them, and then, with every mass set to 25 u, melted the middle of the stack at 5000 K, held it at 3200 K for 4.5 ps, cooled it to 1400 K in 9 ps and then to 100 K, and relaxed it. r²SCAN in our DFT code at 500 eV (PAW, Γ point, dipole correction) then relaxed it for up to 12 steps, towards 0.12 eV/Å. Atoms tagged 0 stayed where the potentials put them, and those tagged 2 moved as one body. The undoped stacks' and crystalline oxides' values were calculated beforehand in our DFT code, with the same PAW files. A threshold shift is the vacuum step of a blank, which is the same stack with a layer of HfO₂, less this stack's. The learned potential is poor for open 4f shells, so it melted Y in place of Tb, and only the DFT relaxation tells the two apart. There Tb is trivalent, with its 4f electrons held in the core, so their levels are left out of the gap.", "check_against_measurements": "This method missed its check: for six elements, differences between mean shifts were 0.32 V off, where 0.25 was allowed and predicting no change gives 0.44. That supports a large change's direction, and not its size. The other quantities are unchecked. No measured shift was compared for Tb.", "limits": "There is no silicon channel, gate metal or fixed charge, and the layer was put at the interface by hand. The potentials have no explicit long-range electrostatics. PET-MAD's energies favour large dipoles more than r²SCAN's do, so it probably exaggerates differences between layers. The slab's free faces can set its gap. The melt's height is fixed by an assumed volume for each oxide, which the added thickness mostly repeats.", "note": "This is one small glass. Its step scatters from glass to glass by 0.6 to 1.2 V, depending on the layer, so only the mean of many is a prediction. A state's shares are as our DFT code divides it among the atoms, and another division would give other shares.", "caution": "Some of these results are doubtful; see the notes after them.", "zero_of_the_shifts": "The blank only adds HfO₂ to HfO₂, which should shift nothing, yet its vacuum step lies 0.26 ± 0.05 V from that of the stack with no layer, for an unknown cause. So the zero of these shifts is unsure by about that much, and those from the blank were mostly more negative than the measured ones.", "threshold_shift_of_all_cells_V": {"mean": -0.389, "standard_error": 0.071, "cells": 128, "mean_from_the_stack_with_no_layer": -0.124}, "r2SCAN": {"vacuum_step_hafnia_less_silica_eV": -0.774, "slab_gap_eV": 4.211, "highest_filled_state_shares": {"Si": 0.0, "O": 0.95, "Hf": 0.05, "Tb": 0.0, "Mg": 0.0}, "lowest_empty_state_shares": {"Si": 0.02, "O": 0.5, "Hf": 0.07, "Tb": 0.4, "Mg": 0.0}, "threshold_shift_V": -0.493, "largest_force_left_eV_per_angstrom": 0.086, "dopants": {"Mg": {"effective_coordination_number": 4.55, "oxygen_bond_angstrom": 2.048, "share_of_its_oxygens_on_Si": 0.2, "share_of_its_oxygens_on_Hf": 0.8}, "Tb": {"effective_coordination_number": 5.1, "oxygen_bond_angstrom": 2.275, "share_of_its_oxygens_on_Si": 0.35, "share_of_its_oxygens_on_Hf": 0.61}}, "Si_O_Si_bridges": 44, "oxygens_on_one_Si": 8, "O_O_bonds": 0}, "structure_from_the_learned_potentials": {"cell_angstrom": [10.5, 10.5, 29.0], "elements": "Si O Si O O O O O O Si O O Si O O O Si O O O Si O O O Si O O O O O Si O Si Si Si Si Si Si O O O O O Si Si O O O Si O O Si O Si Si O O Si O Si O O O O Si O O O O O Si O O O O Hf O O O O Hf O O Hf O Hf Hf O O O O O Hf O Hf O Hf O Hf Hf Hf O Hf O Hf O Hf O Hf O O Hf O O Hf O Hf O O O O O O Hf Hf Hf Hf O O O O Hf O O O O O O O O O Hf O O O O O Tb O Tb O Tb O Tb O O O O Mg Tb Tb O Mg", "tags": "1101011001111011100000001111101011110001110010010010100110011011100100011222211212221212111121121112121222112221121122111211122112222222111122121111111111111111111", "positions_angstrom": [[0.123, 3.629, 12.208], [1.585, 4.368, 12.038], [9.562, 9.841, 6.534], [10.428, 7.301, 11.649], [8.583, 8.67, 5.926], [7.749, 7.56, 16.218], [0.061, 2.131, 11.485], [3.155, 3.699, 8.089], [9.185, 4.072, 5.829], [5.209, 9.352, 10.998], [1.849, 0.476, 9.898], [0.242, 9.995, 11.661], [7.82, 7.994, 9.751], [2.905, 9.26, 7.822], [4.028, 9.433, 9.941], [6.048, 3.602, 10.113], [2.535, 9.565, 9.379], [1.441, 1.63, 7.525], [7.373, 2.01, 6.009], [2.531, 6.176, 7.539], [7.741, 3.559, 6.46], [5.068, 5.57, 7.819], [2.299, 7.861, 5.599], [6.284, 1.317, 8.28], [1.103, 0.854, 11.328], [1.612, 3.201, 9.864], [9.234, 8.808, 9.857], [6.57, 8.667, 10.5], [6.22, 2.491, 12.551], [8.574, 0.166, 7.551], [4.307, 8.88, 13.78], [7.752, 3.458, 8.116], [2.81, 0.966, 13.899], [6.946, 2.535, 9.239], [5.45, 3.682, 11.655], [6.956, 1.183, 11.859], [7.122, 0.737, 7.024], [2.515, 6.272, 5.922], [0.587, 4.054, 7.545], [2.322, 1.119, 12.351], [5.505, 4.802, 12.791], [3.241, 5.371, 9.978], [2.121, 0.061, 5.621], [1.067, 1.28, 5.956], [9.118, 6.355, 11.943], [4.037, 5.784, 5.445], [10.129, 0.573, 5.622], [1.45, 8.459, 9.879], [3.575, 5.255, 8.373], [0.416, 9.106, 7.046], [9.492, 4.753, 11.829], [7.108, 8.424, 6.625], [8.638, 6.844, 13.447], [5.492, 5.781, 6.258], [1.964, 9.177, 6.496], [5.665, 0.33, 11.42], [4.604, 8.54, 12.231], [1.657, 3.068, 8.261], [7.347, 8.009, 8.185], [2.623, 4.091, 10.817], [8.099, 6.645, 10.662], [6.373, 9.893, 6.466], [3.011, 8.002, 14.182], [3.882, 3.277, 11.401], [0.096, 8.636, 10.754], [0.985, 2.749, 5.247], [1.237, 5.369, 5.373], [7.691, 1.715, 10.473], [6.233, 7.219, 5.992], [6.572, 4.59, 5.932], [0.334, 4.105, 5.944], [7.864, 0.507, 13.016], [10.104, 9.64, 18.436], [2.291, 8.181, 21.933], [0.528, 3.248, 23.748], [4.04, 7.067, 22.219], [5.785, 5.661, 21.734], [9.556, 4.391, 17.544], [4.123, 9.66, 19.929], [7.544, 0.441, 23.685], [5.889, 0.212, 19.594], [4.036, 3.252, 23.746], [0.534, 0.439, 23.69], [4.033, 1.816, 22.221], [0.605, 6.848, 20.093], [0.54, 7.064, 22.226], [9.173, 5.352, 19.523], [7.532, 3.25, 23.744], [7.42, 4.348, 19.119], [1.068, 5.343, 15.349], [0.547, 1.436, 19.942], [2.217, 3.947, 17.908], [9.282, 4.4, 23.321], [9.32, 6.88, 18.142], [2.465, 6.776, 15.661], [2.278, 0.404, 21.736], [9.142, 0.498, 19.625], [4.117, 4.311, 19.583], [7.265, 2.948, 17.663], [2.282, 4.399, 23.321], [2.452, 0.352, 19.634], [5.784, 2.932, 21.926], [0.644, 7.896, 18.389], [4.032, 5.691, 23.687], [0.53, 1.814, 22.219], [4.046, 8.5, 23.748], [7.434, 7.952, 18.373], [3.883, 6.823, 20.103], [5.785, 4.401, 23.315], [7.539, 8.5, 23.746], [5.79, 8.184, 21.924], [4.075, 8.114, 18.564], [9.158, 10.286, 15.395], [9.283, 5.66, 21.74], [2.323, 5.329, 19.585], [0.438, 4.277, 19.747], [9.293, 9.652, 23.317], [9.293, 8.182, 21.932], [4.013, 1.655, 20.017], [9.004, 1.81, 18.086], [7.685, 9.572, 19.624], [0.544, 8.497, 23.753], [2.278, 6.614, 17.998], [3.976, 2.876, 18.245], [0.449, 2.898, 18.122], [7.535, 1.816, 22.215], [5.792, 9.649, 23.316], [7.629, 6.809, 20.067], [3.923, 7.925, 16.574], [5.787, 0.407, 21.734], [7.531, 5.693, 23.693], [7.54, 7.067, 22.22], [4.036, 0.441, 23.689], [2.281, 2.928, 21.936], [9.288, 0.407, 21.729], [2.276, 5.656, 21.738], [2.192, 9.23, 18.421], [0.612, 7.858, 16.298], [5.317, 3.754, 16.98], [5.803, 9.227, 18.115], [0.534, 5.689, 23.698], [2.291, 9.65, 23.321], [7.462, 1.568, 20.152], [9.282, 2.934, 21.927], [4.12, 10.498, 13.983], [3.179, 2.46, 14.521], [5.754, 8.525, 14.497], [8.993, 1.824, 14.663], [5.795, 6.721, 18.152], [0.588, 10.389, 16.401], [1.614, 0.276, 14.677], [5.609, 6.834, 15.929], [2.334, 1.444, 17.954], [7.937, 8.884, 14.286], [7.442, 2.997, 15.631], [0.31, 2.202, 16.2], [10.407, 3.259, 13.762], [5.797, 1.596, 18.105], [5.784, 5.468, 19.749], [5.107, 3.621, 14.688], [9.637, 6.084, 15.995], [4.015, 5.48, 15.26], [1.425, 3.433, 15.039]]}, "structure_after_r2SCAN": {"cell_angstrom": [10.5, 10.5, 29.0], "elements": "Si O Si O O O O O O Si O O Si O O O Si O O O Si O O O Si O O O O O Si O Si Si Si Si Si Si O O O O O Si Si O O O Si O O Si O Si Si O O Si O Si O O O O Si O O O O O Si O O O O Hf O O O O Hf O O Hf O Hf Hf O O O O O Hf O Hf O Hf O Hf Hf Hf O Hf O Hf O Hf O Hf O O Hf O O Hf O Hf O O O O O O Hf Hf Hf Hf O O O O Hf O O O O O O O O O Hf O O O O O Tb O Tb O Tb O Tb O O O O Mg Tb Tb O Mg", "tags": "1101011001111011100000001111101011110001110010010010100110011011100100011222211212221212111121121112121222112221121122111211122112222222111122121111111111111111111", "positions_angstrom": [[0.067, 3.452, 12.075], [1.545, 4.208, 12.053], [9.562, 9.841, 6.534], [10.47, 7.134, 11.55], [8.583, 8.67, 5.926], [7.567, 7.221, 15.874], [0.044, 1.981, 11.308], [3.155, 3.699, 8.089], [9.185, 4.072, 5.829], [5.325, 9.324, 10.863], [1.893, 0.371, 9.846], [0.262, 9.845, 11.573], [7.932, 7.97, 9.698], [2.905, 9.26, 7.822], [4.211, 9.437, 9.74], [6.072, 3.61, 10.125], [2.648, 9.496, 9.381], [1.441, 1.63, 7.525], [7.373, 2.01, 6.009], [2.531, 6.176, 7.539], [7.741, 3.559, 6.46], [5.068, 5.57, 7.819], [2.299, 7.861, 5.599], [6.284, 1.317, 8.28], [1.09, 0.722, 11.238], [1.672, 3.146, 9.865], [9.423, 8.631, 9.69], [6.818, 8.801, 10.52], [6.245, 2.422, 12.509], [8.574, 0.166, 7.551], [4.247, 8.55, 13.476], [7.752, 3.458, 8.116], [2.734, 0.606, 13.774], [6.946, 2.534, 9.233], [5.534, 3.703, 11.688], [6.936, 1.108, 11.782], [7.122, 0.737, 7.024], [2.515, 6.272, 5.922], [0.587, 4.054, 7.545], [2.285, 1.042, 12.27], [5.674, 4.763, 12.876], [3.234, 5.338, 9.985], [2.121, 0.061, 5.621], [1.067, 1.28, 5.956], [9.158, 6.173, 11.782], [4.037, 5.784, 5.445], [10.129, 0.573, 5.622], [1.66, 8.324, 9.944], [3.575, 5.255, 8.373], [0.416, 9.106, 7.046], [9.505, 4.588, 11.554], [7.108, 8.424, 6.625], [8.683, 6.532, 13.311], [5.492, 5.781, 6.258], [1.964, 9.177, 6.496], [5.596, 0.322, 11.362], [4.648, 8.347, 11.924], [1.657, 3.068, 8.261], [7.347, 8.009, 8.185], [2.64, 4.053, 10.852], [8.111, 6.586, 10.566], [6.373, 9.893, 6.466], [2.994, 7.571, 13.742], [3.936, 3.348, 11.512], [0.221, 8.474, 10.683], [0.985, 2.749, 5.247], [1.237, 5.369, 5.373], [7.693, 1.684, 10.431], [6.233, 7.219, 5.992], [6.572, 4.59, 5.932], [0.334, 4.105, 5.944], [7.819, 0.323, 12.869], [9.914, 9.177, 18.145], [2.052, 7.739, 21.528], [0.289, 2.806, 23.343], [3.801, 6.626, 21.815], [5.547, 5.219, 21.329], [9.348, 3.956, 17.21], [3.882, 9.192, 19.534], [7.305, -0.001, 23.28], [5.637, -0.247, 19.195], [3.797, 2.81, 23.342], [0.296, -0.003, 23.286], [3.795, 1.375, 21.817], [0.374, 6.411, 19.687], [0.301, 6.623, 21.822], [8.968, 4.955, 19.146], [7.293, 2.809, 23.339], [7.214, 3.928, 18.832], [0.895, 4.992, 15.044], [0.314, 1.014, 19.559], [1.984, 3.5, 17.534], [9.044, 3.958, 22.916], [9.108, 6.443, 17.728], [2.284, 6.415, 15.256], [2.04, -0.038, 21.332], [8.914, 0.054, 19.229], [3.856, 3.838, 19.254], [7.021, 2.478, 17.468], [2.043, 3.958, 22.917], [2.221, -0.123, 19.253], [5.545, 2.49, 21.522], [0.423, 7.439, 17.965], [3.794, 5.25, 23.283], [0.291, 1.372, 21.814], [3.808, 8.058, 23.343], [7.22, 7.527, 17.981], [3.671, 6.368, 19.694], [5.546, 3.96, 22.911], [7.301, 8.058, 23.341], [5.552, 7.742, 21.52], [3.859, 7.661, 18.15], [9.055, 9.957, 15.209], [9.044, 5.218, 21.336], [2.103, 4.896, 19.192], [0.227, 3.853, 19.409], [9.054, 9.211, 22.912], [9.055, 7.74, 21.528], [3.768, 1.19, 19.638], [8.815, 1.348, 17.666], [7.45, 9.158, 19.224], [0.306, 8.055, 23.349], [2.085, 6.187, 17.594], [3.722, 2.418, 17.897], [0.199, 2.494, 17.814], [7.296, 1.374, 21.81], [5.554, 9.208, 22.912], [7.422, 6.402, 19.673], [3.751, 7.526, 16.161], [5.549, -0.034, 21.329], [7.292, 5.251, 23.289], [7.301, 6.625, 21.816], [3.798, -0.001, 23.285], [2.042, 2.486, 21.531], [9.05, -0.035, 21.325], [2.038, 5.214, 21.333], [1.97, 8.79, 17.993], [0.423, 7.475, 15.895], [5.131, 3.39, 16.79], [5.574, 8.785, 17.733], [0.295, 5.247, 23.294], [2.053, 9.208, 22.917], [7.214, 1.17, 19.696], [9.043, 2.493, 21.523], [4.049, 10.153, 13.76], [3.08, 2.026, 14.54], [5.667, 8.194, 14.214], [8.871, 1.541, 14.564], [5.597, 6.287, 17.725], [0.547, 10.028, 16.166], [1.543, -0.238, 14.376], [5.438, 6.397, 15.466], [2.12, 0.958, 17.582], [7.864, 8.594, 14.077], [7.209, 2.638, 15.448], [0.226, 1.813, 15.882], [10.215, 3.057, 13.592], [5.51, 1.115, 17.705], [5.527, 5.025, 19.338], [5.007, 3.199, 14.569], [9.427, 5.676, 15.55], [3.75, 5.013, 14.999], [1.351, 3.118, 14.861]]}, "notes_on_the_results": {"known_limit": "Where our DFT code holds a lanthanide's 4f shell in the core, it uses pslibrary's PAW files with an added f projector. That projector was set by agreement with VASP, so a repeat in VASP isn't wholly independent. "}, "run_times": ["melt and quench of 2 cells with the learned potential PET-MAD, 64 runs (163 atoms): 2,876 to 5,284 s each on 4 vCPUs (AMD EPYC, Intel Xeon).", "r²SCAN relaxation in our DFT code, 128 runs (163 atoms): 132 to 1,214 s each on 16 vCPUs (AMD EPYC, Intel Xeon).", "HSE06 single point in our DFT code, 4 runs (163 atoms): 536 to 1,090 s each on 16 vCPUs (AMD EPYC, Intel Xeon)."]}